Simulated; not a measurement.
{"formula": "Ba4Ru3O10", "space_group": "Cmce", "property": "the elastic constants, and the bulk, shear and Young's moduli, in a hybrid", "method": {"name": "small strains in a hybrid, starting from the crystal as relaxed in PBE0", "program": "dft", "run_in": "PBE0", "as_run": ["The DFT code strained the relaxed crystal in PBE0. Its stresses aren't corrected for its coarse k-mesh, since we make no such correction for a magnetic insulator."], "in_general": "The crystal is strained slightly along each independent direction, in the hybrid that relaxed it and its own magnetic order. Each cell's atoms are relaxed on a coarse k-mesh, and r²SCAN's change of stress on a fine one corrects for that, except in a magnetic or correlated insulator, or where a strain nearly closes r²SCAN's gap. The moduli are Hill's means at 0 K. The DFT code relaxes the crystal and each strained cell's atoms, and gives the stresses. Our own scripts combine them and fit the constants."}, "notes": ["The DFT code strained the relaxed crystal in PBE0. Its stresses aren't corrected for its coarse k-mesh, since we make no such correction for a magnetic insulator."], "values": {"bulk_modulus_in_GPa": 108, "shear_modulus_in_GPa": 50, "Young's_modulus_in_GPa": 129}, "structure": {"cell": {"a": 5.775, "b": 13.218, "c": 13.055}, "sites": [["Ba", "8f", 0, 0.0359, 0.3619], ["Ba", "8f", 0, 0.2391, 0.1101], ["Ru", "4a", 0, 0, 0], ["Ru", "8f", 0, 0.1225, 0.8516], ["O", "8e", 0.25, 0.3799, 0.25], ["O", "8f", 0, 0.0343, 0.1531], ["O", "8f", 0, 0.2346, 0.3541], ["O", "16g", 0.2308, 0.1113, 0.9624]], "relaxed_in": "PBE0", "starting_structure": "a calculated one from the Materials Project"}, "notes_on_the_results": {"notes": ["Elastic constants in GPa (atoms relaxed under strains of about 1%, x along a and y in the plane of a and b): C₁₁ = 188, C₁₂ = 76.5, C₁₃ = 67.4, C₂₂ = 186, C₂₃ = 78.5, C₃₃ = 159, C₄₄ = 53.7, C₅₅ = 45.6, C₆₆ = 45.9.", "A polycrystal, by Hill's mean: bulk modulus 108 GPa, shear modulus 49.6 GPa, Young's modulus 129 GPa, Poisson's ratio 0.30."]}, "run_times": {"this_calculation": ["PBE0 relaxation in a fixed cell for the elastic constants, 7 runs (34 atoms, 12 k-points, spin-polarised): from 2.9 min (6 steps) to 11 min (8 steps) on 16 vCPUs, summing to 44 min."]}}